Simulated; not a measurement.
{"formula": "Ti3MnRh2Al3", "space_group": "P-62m", "property": "relaxed structure and formation energy", "method": {"name": "r²SCAN", "program": "dft", "known_error": "On alloys and other crystals with few anions or none in our tests, it missed measured formation enthalpies by 0.05 eV per atom and volumes by 1.5% on average. Its competing phases and elements may have used any of our builds. Put on one zero, their energies agreed within 0.13 meV per atom in nine of ten, but about one magnetic run in fifty ended in another state."}, "notes": ["A learned potential took the relaxation's first steps, and DFT finished it. No distortion of lower symmetry was looked for, except any that an order of spins or orbitals brings, so the crystal may be unstable against one.", "The hull is built from a list of measured and predicted phases of these elements, in the same method. Most of those were relaxed by a learned potential and then loosely by DFT, which in a few left the potential's cell as it was.", "In our tests the cohesive energies of 22 transition metals missed by 0.4 eV per atom on average, and a compound carries its elements' errors in proportion.", "The states at the Fermi level are averaged over about 0.1 eV.", "Our list of phases has no other structure of this formula, so none was compared."], "structure": {"cell": {"a": 7.18, "c": 2.936}, "sites": [["Ti", "3f", 0.2672, 0, 0], ["Mn", "1b", 0, 0, 0.5], ["Rh", "2c", "1/3", "2/3", 0], ["Al", "3g", 0.6204, 0, 0.5]], "relaxed_in": "r²SCAN", "before_relaxation": {"source": "a calculated one from the Alexandria database", "space_group": "P-62m", "cell": {"a": 7.212, "c": 2.958}, "sites": [["Ti", "3f", 0.267, 0, 0], ["Mn", "1b", 0, 0, 0.5], ["Rh", "2c", "1/3", "2/3", 0], ["Al", "3g", 0.6206, 0, 0.5]]}}, "values": {"formation_energy_eV_per_atom": -0.65, "energy_above_hull_meV_per_atom": 74, "cohesive_energy_eV_per_atom": 4.98, "band_gap_eV": 0.0, "states_at_fermi_level_per_eV_per_atom": 0.46, "unenhanced_sommerfeld_coefficient_mJ_per_K2_per_mol_of_atoms": 1.08, "density_g_per_cm3": 6.15, "volume_Å3_per_atom": 14.57, "magnetic_order": "none", "dimensions_of_bonding": 3, "is_polar": false, "nearest_neighbours_Å": {"Ti–Mn": 2.42, "Ti–Rh": 2.66, "Rh–Al": 2.68}, "neighbours": {"Ti": "2 Mn at 2.42 Å (75° apart), 2 Rh at 2.66 Å, 6 Al (4 at 2.83 and 2 at 2.93 Å) and 2 Ti at 2.94 Å", "Mn": "6 Ti at 2.42 Å, 3 Al at 2.73 Å and 2 Mn at 2.94 Å", "Rh": "3 Ti at 2.66 Å, 6 Al at 2.68 Å and 2 Rh at 2.94 Å", "Al": "4 Rh at 2.68 Å, 1 Mn at 2.73 Å, 6 Ti (4 at 2.83 and 2 at 2.93 Å) and 2 Al at 2.94 Å"}, "lowest_mixture_of_other_formulas": [{"formula": "Ti13Rh8Al9", "space_group": "R3m", "share_of_atoms": 0.556, "formation_energy_eV_per_atom": -0.801, "structure_is_by_analogy": true}, {"formula": "Mn2TiAl", "space_group": "Fm-3m", "share_of_atoms": 0.222, "formation_energy_eV_per_atom": -0.299, "structure_is_from": "the Materials Project"}, {"formula": "Ti8Rh7Al15", "space_group": "Imm2", "share_of_atoms": 0.139, "formation_energy_eV_per_atom": -0.83, "structure_is_from": "the Materials Project"}, {"formula": "RhAl", "space_group": "Pm-3m", "share_of_atoms": 0.083, "formation_energy_eV_per_atom": -1.167, "structure_is_from": "the Materials Project"}], "energy_above_that_mixture_meV_per_atom": 74}, "notes_on_the_results": {"notes": ["The formation energy is relative to ω-Ti (lower in r²SCAN than its usual form), antiferromagnetic δ-Mn (lower in r²SCAN than its usual form), fcc Rh and fcc Al.", "No lower state came from starting with parallel or opposed spins."]}, "run_times": {"relaxation_and_ground_state": ["The learned potential PET-OMat, first guess at the structure, which DFT may not use (9 atoms): 10 s on 4 vCPUs (AMD EPYC).", "r²SCAN single point, 15 runs (9 atoms): from 11 s (468 k-points, light settings) to 45 s (648 k-points, spin-polarised, light settings) on 4 vCPUs (AMD EPYC), summing to 5.9 min.", "r²SCAN single point, 16 runs (spin-polarised, light settings): from 14 s (9 atoms, 468 k-points) to 1.9 min (36 atoms, 192 k-points) on 16 vCPUs, summing to 10 min.", "r²SCAN relaxation (9 atoms, 351 k-points, 6 steps): 24 s on 4 vCPUs (AMD EPYC).", "r²SCAN single point with band energies (9 atoms, 468 k-points, bands at 156 k-points): 26 s on 4 vCPUs (AMD EPYC).", "Together these used 3.2 vCPU-hours."]}}